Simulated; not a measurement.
{"series": "Cl in place of Te at the dislocations of CdTe", "what_changes": "the dislocation", "about": "These values are gathered from the members' own records, and the series may have further members that aren't given here. A pair of members is compared in the methods that have both. The methods disagree on it if two put it in opposite orders, each by more than any stated margin, and it's otherwise too close to tell if one is within that margin. Signs are counted likewise. A percentage is null where the mean size is within the margin. Agreement between methods doesn't show that they're right.", "quantities": [{"quantity": "the binding energy at the best place found, with the Fermi level at mid-gap unless a note says otherwise, in eV (positive for attraction)", "methods_and_checks": ["Plane-wave PAW DFT, on periodic arrays of dislocations 1 to 4 nm apart. r²SCAN relaxed the structures, and the other methods are single points. This kind of calculation missed its small check against measurements. In Si, r²SCAN binds neutral O 44% and neutral B 90% more strongly than measured, and neutral Au 53% more weakly, though measurements average over sites. A weaker check of sites, mostly against images of nitride alloys, passed with 9 of 10: in eight cases in GaN, AlN and diamond (four from one experiment) r²SCAN puts the solute on the observed side of the core, as its size alone would, and in GaN it picks the dislocation that gathers more Al, but not the one that gathers more Mg. Binding energies in other hosts, and the charge levels, are unchecked."], "members": [{"member": "30° Shockley partial (Cd core)", "note": "Its charge is +1 at the core and +1 in the perfect crystal. Its record lists doubts.", "r²SCAN": -0.12, "HSE06": -0.1, "dielectric-dependent r²SCAN hybrid": -0.11}, {"member": "30° Shockley partial (Te core)", "note": "Its charge is +1 at the core and +1 in the perfect crystal. Its Fermi level is 57% of the way up the gap. Its record lists doubts.", "r²SCAN": 1.09, "HSE06": 1.14, "dielectric-dependent r²SCAN hybrid": 1.16}, {"member": "Frank partial of interstitial type (Cd core)", "note": "Its charge is +1 at the core and +1 in the perfect crystal. Its Fermi level is 65% of the way up the gap. Its record lists doubts.", "r²SCAN": 0.71, "HSE06": 0.68, "dielectric-dependent r²SCAN hybrid": 0.71}, {"member": "Frank partial of interstitial type (Te core)", "note": "Its charge is +1 at the core and +1 in the perfect crystal. Its record lists doubts.", "r²SCAN": 0.67, "HSE06": 0.69, "dielectric-dependent r²SCAN hybrid": 0.72}, {"member": "perfect screw dislocation (shuffle set)", "note": "Its charge is +1 at the core and +1 in the perfect crystal.", "r²SCAN": 0.6, "HSE06": 0.66, "dielectric-dependent r²SCAN hybrid": 0.66}], "agreement": {"margin": 0.03, "all methods": {"on_each_member's_sign": {"agree": 5, "disagree": 0}, "on_each_pair's_order": {"agree": 7, "disagree": 0, "too_close_to_tell": 3}}, "HSE06 against r²SCAN": {"on_each_member's_sign": {"agree": 5, "disagree": 0}, "on_each_pair's_order": {"agree": 7, "disagree": 0, "too_close_to_tell": 3}, "mean_difference": 0.024, "mean_absolute_difference_as_percent_of_the_mean_size": 5.6, "mean_absolute_difference_in_changes_between_members_as_percent_of_their_mean_size": 8.3}, "dielectric-dependent r²SCAN hybrid against r²SCAN": {"on_each_member's_sign": {"agree": 5, "disagree": 0}, "on_each_pair's_order": {"agree": 9, "disagree": 0, "too_close_to_tell": 1}, "mean_difference": 0.038, "mean_absolute_difference_as_percent_of_the_mean_size": 6.0, "mean_absolute_difference_in_changes_between_members_as_percent_of_their_mean_size": 7.5}}}]}